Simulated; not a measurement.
{"film": "amorphous In–Zn oxide (In:Zn = 1:2)", "defect": "one or two trapped holes", "series": "Trapped holes in amorphous In–Zn oxide (In:Zn = 1:2), from site to site", "method": "Plane-wave PAW DFT in our DFT code, at the one k-point (¼, ¼, ¼) and at the film's own fixed lattice. r²SCAN found the structures, with the middle of a smooth cutoff at 330 eV in the searches and then at 540 eV. HSE06, DD-PBE0 and HISS are single points at those structures, at 510 eV. DD-PBE0 has 1/ε∞ = 0.249 of exact exchange, by the film's calculated ε∞, and HISS is a double range-separated hybrid. An even number of electrons was relaxed without spin, and then tested for a lower magnetic state in r²SCAN, but not in the hybrids. \"HSE06, relaxed\" is no single point, but has each structure converged again in HSE06. At each charge DFT relaxed starting structures about the site. Where a first round of those gave a form of the wanted sort, with an even number of electrons, a learned potential proposed more. The lowest form of that sort was taken, which needn't be the lowest in the cell. Where hops were searched, it then settled, step by step, into any lower minimum that it reaches with its charge kept, either over less than 0.2 eV or, if that minimum is no hop away, by a way no higher than its lowest hop. The film wasn't annealed about it. No atom comes or goes, and charge 0 is the perfect film. At +2 two O are bonded, as a peroxide. The first starts lay within about 3.5 Å of the chosen O, and were followed wherever they relaxed to. At +1 one hole is trapped, within 4.2 Å of the chosen O, and may lie on other atoms. A single hole counts as trapped if two atoms have at least 0.45 of its spin in r²SCAN, by Hirshfeld's moments. r²SCAN tends to spread a hole, and to distort the film too little about it. It may find none where a hybrid would, and the hybrids' single points may bind one too weakly. That, or a missed form, would make the correlation energy U too low. So a hole was also relaxed in HSE06 directly, with the metals pushed back from one O near the defect, and the spin set there. It began from r²SCAN's lowest minimum, or from the form with no hole, and r²SCAN's starts may include its result. In \"HSE06, relaxed\", levels and comparisons between sites take the lower of the two forms, unless that hole went over 4.2 Å away. Where it's over 0.1 eV the lower, those comparisons leave out the other methods' values that involve this charge, as a film's means always do. They leave out those values in every method where HSE06's hole didn't stay at the defect, and r²SCAN's lies over 0.2 eV above one that spread or went elsewhere. A formation energy has the Fermi level at the same method's conduction edge and has Kumagai and Oba's correction for a charge's images. A level (q/q′) is the Fermi level at which those charges' lowest forms tie. Unless they say otherwise, levels are counted from the same method's conduction edge in the perfect cell, with its atoms at rest, so a positive one is in the band. The valence edge is that cell's highest filled level, and a level under it means that the holes would rather be in the band. Two charges' forms may lie at different places, and what is calculated from both then includes the energy of that move. The edges are from a 2×2×2 mesh through Γ. Electrons that spread over more than a quarter of the atoms are the band's, and give no value. Atoms' charges and spins, lengths and harmonic wavenumbers are r²SCAN's, the last with all but the defect's own atoms held. A free energy adds the ideal gases, those atoms' modes and an O₂'s spin states, less the chosen O's three modes for each O of the film that those atoms include or replace, and no other change in the film's vibrations or edges. To see whether the glass itself had relaxed, each of r²SCAN's forms was undone and relaxed, which can miss a gain. A form one hop away wasn't, and may include one. It's the end of a hop that was recorded, and others may end lower. In, Ga and Zn count as bonded to O, F or N within 2.65, 2.35 and 2.5 Å, and to Cl within 0.35 more. Two anions are bonded within 2.1 Å, or 2.3 with Cl. A metal's count of O leaves out an added O₂. Its bond to O is broken or made if it passes that length by 0.15 Å on both sides. Coordinates are in Å from the middle of the defect's anions, or from the O that has most of a lone hole, as are a form's distances to the chosen site and to other forms. The film's change leaves out any atom that is added or taken out, with its bonds.", "film's_making": "The film is modelled by 7 cubic, periodic and stoichiometric cells of 156 atoms, with no surface and no hydrogen of their own. A learned potential cooled each from a melt, at 10 K/ps from 1,900 to 700 K, at no pressure. 1 more of this film's cells was dropped for beginning to crystallise. r²SCAN relaxed the cells to zero pressure, though a cube keeps a shear stress of about 1 GPa, and aged them: it put a vacancy (neutral, and +2) or a proton at each O, or a hydride beside each metal atom, relaxed, undid that and relaxed again, and kept any form that was over 0.04 eV lower with no O–O or metal–metal bond. A wider search can still find lower ones. A sputtered or ALD film isn't made so, and its structure may differ.", "known_errors": "At 30 sites of ten such defects in three compositions, r²SCAN's search was repeated with up to twice the starts and other random shakes. Of their 55 forms, 51 kept their energy within 0.05 eV. The other four differed by 0.3 to 0.5 eV (20 to 35% of r²SCAN's mean gap), two each way, so a search can miss a lower form. In cells four times as large, relaxed again in r²SCAN at the lower cutoff and with no new search, 55 formation energies moved by 0.13 eV, and 39 levels by 0.12 (root mean squares; both about 9% of that gap). Those of charged added O, of two holes and of two trapped electrons moved by up to 0.5. One lone hole spread further there. At the same structures, 16 r²SCAN levels differed in VASP by 0.04 eV, and 47 formation energies by 0.08 (root mean squares; 3 and 6% of that gap). From each method's conduction edge, 27 two-electron levels of added O, and of N, F or Cl in an O's place, lay on average 0.60 eV higher in r²SCAN than in the RPA with G₀W₀'s edge, and 0.42 higher in HSE06 (20 and 14% of G₀W₀'s gap). DD-PBE0's and HISS's differed from the RPA's by 2 and 4% of it (root mean squares).", "lab_check": "No energy or level of this defect in an amorphous film was compared with a measurement, so those and their trends with composition are unchecked. We found no sound measured energy of a peroxide of In, Ga or Zn. In crystals, the enthalpies of making Li₂O₂, SrO₂ and BaO₂ from their metals' oxides and O₂ were compared with measured ones, at 298 K and with r²SCAN's harmonic modes. HSE06's were too high by 0.29 eV for each added O (a root mean square; 49% of their size), which misses our bar of 0.2 eV, DD-PBE0's by 49%, HISS's by 41% and r²SCAN's by 27%. HSE06's changes between metals were off by 17% of the measured changes, within our bar of 50%. In crystalline β-Ga₂O₃ a spin resonance is put down to a hole that traps itself on one O, though that is disputed. r²SCAN's search found none there, which is a miss. HSE06's direct relaxation was added after that, and so doesn't count, but traps one, with its level 0.14 eV (3% of the gap) over the valence edge. HSE06's gap of amorphous InGaZnO₄ is 21% under measured ones, and DD-PBE0's and HISS's are 8 to 9% over.", "cell": {"atoms": "In24 Zn48 O84", "side_Å": 12.44, "film's_density_g/cm³": 6.17}, "site": "cell 3, site 124, an O that was chosen for having the largest share of its cell's highest filled level in r²SCAN", "that_O_in_the_perfect_film": {"its_metals_(and_how_many_O_each_has)": "Zn at 1.91 Å (4 O), Zn at 2.00 Å (5 O), In at 2.11 Å (6 O), Zn at 2.40 Å (5 O)", "Bader_charge_e": -1.29, "electron's_potential_energy_over_the_mean_at_O_eV": 0.85, "atoms_within_3.5_Å_of_it_xyz": "O 0.00 0.00 0.00; Zn 1.13 -1.08 -1.11; Zn -0.15 -0.66 1.88; In 0.30 2.06 0.33; Zn -2.35 0.45 0.17; O -2.35 -0.64 -1.39; O -0.08 1.46 2.40; O -2.19 -0.31 1.95; O 1.29 -2.00 1.76; O -1.79 2.47 -0.14; O 2.39 1.89 0.58; O 0.64 2.45 -1.80; O 0.31 -2.89 -1.27; O 3.05 -1.25 -0.67; O 1.49 -0.69 -3.02"}, "cell's_gap_eV": {"r²SCAN": 0.9, "HSE06": 1.99, "DD-PBE0": 2.67, "HISS": 2.89, "HSE06, relaxed": 2.07}, "calculated_static_permittivity_in_the_correction": 14.1, "charges": [{"charge": "+2", "starting_structures": "48, of which 5 shared their charge with a band, or had no bond to hold it", "it_is": "a peroxide ion", "bonds": ["O–O at 1.508 Å"], "its_anions": [{"atom": "O", "its_metals_(and_how_many_O_each_has)": "Zn at 2.02 Å (4 O), Zn at 2.36 Å (5 O), In at 2.37 Å (6 O)", "Bader_charge_e": -0.71}, {"atom": "O", "its_metals_(and_how_many_O_each_has)": "Zn at 2.02 Å (4 O), In at 2.32 Å (6 O), Zn at 2.40 Å (4 O)", "Bader_charge_e": -0.73}], "from_the_chosen_site_Å": 1.11, "film's_change": {"furthest_move": "O by 0.96 Å", "move_over_0.5_Å": "1 O", "bonds_broken": "1 Zn–O"}, "atoms_within_3.5_Å_xyz": "O 0.66 0.12 0.35; O -0.66 -0.12 -0.35; Zn -1.78 0.89 0.98; Zn 2.10 -0.97 -0.54; In -0.97 -2.38 -0.71; Zn 0.63 -0.43 2.65; In 1.10 2.36 0.99; Zn -1.24 0.17 -2.66; O -1.38 -0.04 2.61; O -0.97 2.74 0.56; O 1.17 -2.69 -0.62; O 1.48 2.69 -1.10; O -0.61 -1.59 -2.80; O -0.89 -2.96 1.36; O 2.37 -0.42 -2.38; Zn 1.77 1.42 -2.59; O 0.74 1.64 2.98; O -0.16 1.71 -3.04", "its_own_atoms'_wavenumbers_cm⁻¹": [803, 460, 397, 305, 242, 197], "formation_energy_eV": {"r²SCAN": 2.08, "HSE06": 2.47, "DD-PBE0": 3.07, "HISS": 3.44, "HSE06, relaxed": 2.5}, "of_which_the_images'_correction_in_r²SCAN_eV": 0.45}, {"charge": "+1", "starting_structures": "11, of which 6 spread the hole over many atoms", "atoms_with_at_least_0.1_of_the_hole's_spin": [{"atom": "O", "its_metals_(and_how_many_O_each_has)": "Zn at 1.94 Å (4 O), Zn at 2.07 Å (5 O), In at 2.22 Å (6 O)", "Bader_charge_e": -0.98, "spin": 0.53}, {"atom": "O", "its_metals_(and_how_many_O_each_has)": "Zn at 1.94 Å (4 O), Zn at 2.00 Å (4 O), In at 2.13 Å (6 O), Zn at 2.13 Å (4 O)", "Bader_charge_e": -1.2, "spin": 0.17, "from_the_first_Å": 2.59}], "from_the_chosen_site_Å": 0.1, "film's_change": {"furthest_move": "Zn by 0.21 Å"}, "atoms_within_3.5_Å_xyz": "O 0.00 0.00 0.00; Zn 1.18 -1.04 -1.13; Zn -0.20 -0.59 1.97; In 0.27 2.17 0.37; O -2.20 -0.43 -1.30; Zn -2.53 0.65 0.27; O -0.10 1.51 2.39; O 1.27 -1.84 1.73; O -2.22 -0.19 1.98; O 0.29 -2.80 -1.27; O 2.35 1.94 0.61; O 0.62 2.51 -1.75; O -1.80 2.57 -0.09; O 3.06 -1.16 -0.66; O 1.49 -0.59 -3.01; In -1.86 -2.53 -1.37", "formation_energy_eV": {"r²SCAN": 0.99, "HSE06": 1.51, "DD-PBE0": 1.81, "HISS": 2.02, "HSE06, relaxed": 1.47}, "of_which_the_images'_correction_in_r²SCAN_eV": 0.11, "the_hole_as_it_relaxed_in_HSE06_directly,_with_that_method's_lengths_and_spins": {"atoms_with_at_least_0.1_of_the_hole's_spin": [{"atom": "O", "its_metals_(and_how_many_O_each_has)": "Zn at 1.97 Å (4 O), Zn at 2.17 Å (5 O), In at 2.25 Å (6 O)", "spin": 0.77}, {"atom": "O", "its_metals_(and_how_many_O_each_has)": "Zn at 1.93 Å (4 O), Zn at 2.00 Å (4 O), In at 2.12 Å (6 O), Zn at 2.15 Å (4 O)", "spin": 0.11, "from_the_first_Å": 2.59}], "from_the_chosen_site_Å": 0.14, "from_the_other_charges'_forms_Å": {"+2": 1.1}, "film's_change": {"furthest_move": "O by 0.25 Å"}, "formation_energy_eV": {"HSE06, relaxed": 1.47}}}], "between_the_charges'_forms_in_r²SCAN_Å": {"+2 and +1": 1.1}, "levels_from_the_conduction_edge_eV": {"(+2/0)": {"r²SCAN": -1.04, "HSE06": -1.23, "DD-PBE0": -1.53, "HISS": -1.72, "HSE06, relaxed": -1.25}, "(+2/+1)": {"r²SCAN": -1.09, "HSE06": -0.96, "DD-PBE0": -1.25, "HISS": -1.42, "HSE06, relaxed": -1.03}, "(+1/0)": {"r²SCAN": -0.99, "HSE06": -1.51, "DD-PBE0": -1.81, "HISS": -2.02, "HSE06, relaxed": -1.47}}, "those_levels_over_the_valence_edge_eV": {"(+2/0)": {"r²SCAN": -0.14, "HSE06": 0.76, "DD-PBE0": 1.14, "HISS": 1.17, "HSE06, relaxed": 0.82}, "(+2/+1)": {"r²SCAN": -0.19, "HSE06": 1.03, "DD-PBE0": 1.41, "HISS": 1.47, "HSE06, relaxed": 1.04}, "(+1/0)": {"r²SCAN": -0.09, "HSE06": 0.49, "DD-PBE0": 0.86, "HISS": 0.87, "HSE06, relaxed": 0.6}}, "correlation_energy_U,_the_second_electron's_level_less_the_first's_eV": {"r²SCAN": 0.1, "HSE06": -0.55, "DD-PBE0": -0.56, "HISS": -0.6, "HSE06, relaxed": -0.44}, "notes": ["In r²SCAN the level (+2/0) is under the valence edge, so that charge's holes would rather be in the band.", "In r²SCAN the level (+2/+1) is under the valence edge, so that charge's holes would rather be in the band.", "In r²SCAN the level (+1/0) is under the valence edge, so that charge's holes would rather be in the band."], "note_on_the_runs": "A run of rough relaxations has up to four, with the time of all and the steps of the longest.", "run_times": ["rough r²SCAN relaxations of a search, in our DFT code, 26 runs (156 atoms): 181 to 2,291 s each on 4 vCPUs (AMD EPYC, Intel Xeon).", "relaxations with a learned potential, and not DFT (156 atoms): 5 s on one shared H100.", "r²SCAN relaxation and single point, in our DFT code, 3 runs (156 atoms): 125 to 329 s each on 8 vCPUs (AMD EPYC).", "single points in HSE06, DD-PBE0, HISS, with the search for lower states, in our DFT code, 2 runs (156 atoms): 50 to 86 s each on one H100.", "HSE06 relaxation and single point, in our DFT code, 3 runs (156 atoms): 30 to 50 s each on one H100.", "r²SCAN force constants by finite differences, in our DFT code, 2 runs (156 atoms): 181 to 333 s each on 8 vCPUs (AMD EPYC).", "rough r²SCAN relaxations of a search, in our DFT code (156 atoms): 36 s on 8 vCPUs (AMD EPYC).", "single points in HSE06, DD-PBE0, HISS, with the search for lower states, in our DFT code (156 atoms): 35 s on one H200.", "HSE06 relaxation and single point, in our DFT code (156 atoms): 18 s on one H200.", "single points in r²SCAN, HSE06, DD-PBE0, HISS, with the search for lower states, in our DFT code (156 atoms): 93 s on one H200.", "single points in HSE06, with the search for lower states, in our DFT code (156 atoms): 37 s on one H200."]}